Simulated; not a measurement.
{"formula": "LaAlGe", "space_group": "I4_1md", "property": "surface energy and work function", "of": {"face": "(1 0 1)", "terminations": ["La, with Al at 0.70 Å beneath it as cut", "La, with Ge at 0.70 Å beneath it as cut"]}, "method": {"name": "r²SCAN on a slab", "program": "dft", "known_error": "In our r²SCAN tests, work functions were 0.2 eV too low on average and up to 0.7 (37 faces of 16 crystals), and five elements' mean surface energies within 21% of measurement; compounds' are untested."}, "notes": ["The surface stress is rough: in our test on one face of a metal, it went from 0.8 to 1.9 N/m with the mesh and the thickness.", "The cut breaks 14.8 La–Al (3.29 to 3.33 Å), 14.8 La–Ge (3.29 to 3.33 Å) and 3.0 Al–Ge (2.51 Å) bonds per nm², for the two new faces together.", "The slab's two sides differ, so its energy and stress are their means, and any pair of numbers is in the order of the terminations.", "The slab is bare and stoichiometric. A learned potential (PET-OMat) chose its cut and starting positions, from which r²SCAN relaxed it, with its middle held. A reconstruction may have been missed, and no other thickness was tried."], "structure": {"cell": {"a": 4.377, "c": 14.759}, "sites": [["La", "4a", 0, 0, 0], ["Al", "4a", 0, 0, 0.4167], ["Ge", "4a", 0, 0, 0.5837]], "relaxed_in": "r²SCAN", "starting_structure": "a measured one from the Crystallography Open Database", "slab": {"atoms": 24, "thickness_A": 16.8, "surface_cell": {"a": 4.38, "b": 8.0, "gamma": 105.9}}}, "values": {"mean_surface_energy_J_per_m2": 1.11, "work_function_eV": [2.78, 2.44], "mean_tensile_surface_stress_averaged_over_directions_N_per_m": 0.8, "outer_atoms_move_out_from_slab_middle_A": [{"La": -0.19}, {"La": -0.18}]}, "ground_state": {"method": "r²SCAN", "program": "dft", "energy_above_hull_meV_per_atom": 0, "magnetic_order": "none"}, "run_times": {"this_property": ["The learned potential PET-OMat, first guess at the structure, which DFT may not use (6 atoms): 10 s on 4 vCPUs (AMD EPYC).", "The learned potential PET-OMat, screening and relaxations of candidate slabs, 3 runs (at most 112 atoms): from 26 s (1 face) to 2.0 min (12 faces) on 16 vCPUs, summing to 3.0 min.", "r²SCAN relaxation in a fixed cell, 4 runs (cell with vacuum): from 26 s (12 atoms, 81 k-points, 4 steps) to 88 s (24 atoms, 45 k-points, 5 steps) on 16 vCPUs (AMD EPYC), summing to 4.1 min.", "r²SCAN single point, 5 runs: from 24 s (12 atoms, 169 k-points, cell with vacuum) to 2.7 min (24 atoms, 91 k-points, cell with vacuum) on 16 vCPUs (AMD EPYC), summing to 6.1 min.", "r²SCAN single point, 3 runs (6 atoms): from 94 s (1,521 k-points) to 2.8 min (1,456 k-points) on 4 vCPUs (AMD EPYC), summing to 7.1 min.", "Together these used 4.0 vCPU-hours.", "These runs were for 4 cuts of its faces together."]}}